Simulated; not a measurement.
{"formula": "CuP10", "space_group": "P-1", "property": "doping limits", "method": {"name": "r²SCAN+rVV10 supercells of the charged native defects, at one k-point, corrected for their size, and set against HSE06's band edges", "program": "VASP 6.6.1, with our DFT code for the band edges and the permittivity, and pydefect 0.10.1 for the correction", "known_error": "Where two crystals' limits differed by 0.75 eV or more, the one with the lower value had reached the higher measured carrier density in 26 of 26 p-type pairs, mostly against three oxides, and 36 of 47 n-type ones, and in wide gaps the limits can be too hopeful by 0.7 eV or more."}, "notes": ["A limit is the Fermi level at which the first of these native defects costs nothing, and says nothing of whether a dopant dissolves or is shallow.", "The remaining notes are on the crystal's structure and ground state.", "The gap in r²SCAN+rVV10 is typically 20 to 30% too narrow, by our tests."], "values": {"host_band_gap_eV": 1.67, "p_type_limit_above_valence_band_eV": -0.47, "n_type_limit_below_conduction_band_eV": 0.31, "growth_for_these_limits": "the best for each doping"}, "structure": {"cell": {"a": 7.114, "b": 11.495, "c": 11.83, "alpha": 68.08, "beta": 83.5, "gamma": 84.02}, "sites": [["Cu", "2i", 0.2294, 0.1176, 0.468], ["Cu", "2i", 0.2262, 0.823, 0.7524], ["P", "2i", 0.0542, 0.3203, 0.9201], ["P", "2i", 0.0547, 0.5482, 0.6916], ["P", "2i", 0.0619, 0.8305, 0.462], ["P", "2i", 0.0672, 0.1018, 0.2005], ["P", "2i", 0.1626, 0.8968, 0.2638], ["P", "2i", 0.1672, 0.6307, 0.5004], ["P", "2i", 0.1725, 0.1276, 0.0086], ["P", "2i", 0.1848, 0.355, 0.7338], ["P", "2i", 0.2258, 0.4393, 0.9776], ["P", "2i", 0.2491, 0.2044, 0.259], ["P", "2i", 0.2504, 0.9054, 0.5453], ["P", "2i", 0.239, 0.6117, 0.795], ["P", "2i", 0.4796, 0.4271, 0.2918], ["P", "2i", 0.4892, 0.6497, 0.0567], ["P", "2i", 0.4766, 0.9063, 0.2677], ["P", "2i", 0.4881, 0.1594, 0.5327], ["P", "2i", 0.4794, 0.6381, 0.5127], ["P", "2i", 0.4849, 0.1471, 0.0131], ["P", "2i", 0.4925, 0.8862, 0.7923], ["P", "2i", 0.5002, 0.6278, 0.2487]], "relaxed_in": "r²SCAN+rVV10", "starting_structure": "a calculated one from the Materials Project"}, "ground_state": {"method": "r²SCAN+rVV10", "program": "our DFT code", "energy_above_hull_meV_per_atom": 0, "magnetic_order": "none"}, "notes_on_the_results": {"notes": ["The limits are from vacancies of Cu and P; interstitial Cu and P; the antisites Cu on P and P on Cu. Of the sites of P, only three were calculated. Net charges are in brackets, with any spin. The elements' usual charges are no guide here, so each is taken with its electrons paired at growing charges of both signs, up to one that is too great for it, and beyond 4 only as far as its ions' full charges lead. Unpaired electrons are tried where one of those states has a level for them. A listed state needn't be the defect's stable one anywhere in the gap, and at a high charge may include carriers that the host traps beside it. A defect that rebuilds its bonds in a way that wasn't calculated may cost less, which would make a limit too hopeful. The supercell has 88 atoms, and its images lie 12.9 Å apart. There, at one mean-value k-point, away from Γ, VASP relaxed 113 defect structures with PBEsol, and then, with r²SCAN+rVV10, each defect's best at each charge that it held. A relaxation stops, often at its first step in the second functional, once it is predicted to gain under 4 meV more in the first or 8 meV in the second, and that gain is counted. One that runs out of steps may have up to 50 meV left. The size correction (after Kumagai and Oba) uses a static permittivity of 7.8 to 12.4 by axis.", "Aligned by the mean electrostatic potential, HSE06's valence-band top lies 0.31 eV below r²SCAN+rVV10's, and its conduction-band bottom 0.20 eV above r²SCAN+rVV10's, whose gap is 1.15 eV with the supercell's settings. The chemical potentials are bounded by the crystal's competing phases, calculated in our DFT code with r²SCAN+rVV10 at 0 K. Any lower form of its own formula is ignored.", "p-type limit: −0.47 eV, counted from the valence-band top into the gap, and so inside the band. Only with the Fermi level there would interstitial Cu (+) and P on Cu (2+) cost nothing. This is in the growth that favours p-type doping most, with chemical potentials, counted from the elements at 0 K, of −0.71 eV for Cu and −0.01 eV for P.", "In that growth, with the Fermi level at the valence-band top, the formation energies, in the order in which the donors would pin it, are 0.47 eV for interstitial Cu (+), 0.94 eV for P on Cu (2+), 0.51 eV for the Cu vacancy (+), 1.35 eV for interstitial P (+), 1.50 eV for P on Cu (+, spin 1/2) and 1.86 eV for the P vacancy (+). Interstitial Cu (+) has 4 P at 2.32 to 2.71 Å.", "n-type limit: 0.31 eV, counted from the conduction-band bottom into the gap. With the Fermi level there, the Cu vacancy (−) costs nothing. This is in the growth that favours n-type doping most, with chemical potentials, counted from the elements at 0 K, of −0.62 eV for Cu and −0.01 eV for P, in equilibrium with solid Cu₂P₇ from the Materials Project.", "In that growth, with the Fermi level at the conduction-band bottom, the formation energies, in the order in which the acceptors would pin it, are −0.31 eV for the Cu vacancy (−), 1.63 eV for the P vacancy (3−), 1.11 eV for Cu on P (2−), 1.79 eV for Cu on P (3−, spin 1/2), 2.60 eV for Cu on P (4−), 0.87 eV for the P vacancy (−), 2.90 eV for interstitial Cu (3−), 3.16 eV for interstitial P (3−), 2.28 eV for interstitial Cu (2−, spin 1/2), 2.30 eV for P on Cu (2−), 1.31 eV for interstitial P (−), 1.36 eV for Cu on P (−, spin 1/2), 1.96 eV for interstitial Cu (−) and 2.02 eV for P on Cu (−, spin 1/2). Where a defect costs more at a greater charge, by these energies it never takes that charge with the Fermi level in the gap. Around the Cu vacancy (−), its 4 nearest P (at first 2.25 to 2.28 Å away) move about 0.05 Å inwards.", "The Cu vacancy (3+), the Cu vacancy (2+), the P vacancy (3+), the P vacancy (2+), interstitial Cu (3+), interstitial Cu (2+), interstitial P (3+), interstitial P (2+), Cu on P (2+), Cu on P (+), P on Cu (4+) and P on Cu (3+) are left out, since each doesn't hold that charge here, and takes electrons from the valence band or from distant atoms. The Cu vacancy (3−), the Cu vacancy (2−), the P vacancy (2−), interstitial P (2−), P on Cu (4−) and P on Cu (3−) are left out, since each doesn't hold that charge here, and gives electrons to the conduction band or to distant atoms. Whether a defect holds a charge was tested only in PBEsol or r²SCAN, so a state that is left out might be held with the Fermi level between r²SCAN's band edge and HSE06's. The p-type limit lies beyond r²SCAN's own band edge, so such a state could pin the Fermi level sooner. A hole or an electron in a wide orbital that is made of a band's own states is taken to move with that band's edge from r²SCAN to HSE06. The formation energies above include that change, which is 0.41 eV for interstitial Cu (−), 0.82 eV for interstitial Cu (3−), 0.61 eV for interstitial Cu (2−, spin 1/2), 0.41 eV for interstitial P (3−), 0.41 eV for Cu on P (4−), 0.20 eV for Cu on P (3−, spin 1/2) and 0.41 eV for P on Cu (2−)."]}, "run_times": {"this_property": ["Our DFT code, r²SCAN single point, 2 runs (44 atoms): 15 s (12 k-points) and 27 s (54 k-points) on 16 vCPUs (AMD EPYC).", "Our DFT code, r²SCAN single point with band energies, 3 runs (44 atoms, 12 k-points): from 28 s (bands at 45 k-points) to 51 s (bands at 84 k-points) on 16 vCPUs (AMD EPYC), summing to 1.9 min.", "Our DFT code, HSE06 single point with band energies (44 atoms, 8 k-points, bands at 5 k-points): 7.0 min on 32 vCPUs (AMD EPYC).", "Our DFT code, r²SCAN single point with band energies (44 atoms, 24 k-points, bands at 4 k-points): 15 s on 16 vCPUs (AMD EPYC).", "Our DFT code, r²SCAN DFPT Γ-point phonons, permittivity and Born charges with their ground state (44 atoms, 36 k-points, further k-points of its own for the field's response): 10 min on 16 vCPUs (AMD EPYC).", "pydefect, finite-size charge corrections, 133 runs: 2 to 4 s each on 4 vCPUs (AMD EPYC), summing to 6.2 min.", "Its runs, timed or not, include those on the perfect crystal, and any on an element, but not those behind its hull of competing phases."]}}